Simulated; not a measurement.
{"formula": "K4CaU3S12", "space_group": "Im-3m", "property": "refractive index and optical absorption", "method": {"name": "r²SCAN+rVV10 by independent particles, moved to HSE06's gap, without excitons, local fields, phonons or spin–orbit coupling", "program": "dft", "known_error": "In our tests on 54 crystals with direct gaps over 1.2 eV, it missed the refractive index measured below the gap by 3% on average, while Abbe numbers were about a quarter too high, and absorption near the edge was often only half the measured."}, "notes": ["The onsets share the error of HSE06's gap. In our three tests on gaps that end in an empty f level, HSE06 without spin–orbit coupling lay 0 to 1.1 eV above the measured optical gap.", "The remaining notes are on the crystal's structure and ground state.", "The ground state's two gaps alone don't show whether spin–orbit coupling has inverted the bands.", "With spin–orbit coupling a gap in r²SCAN+rVV10 is usually too narrow, unless the bands are inverted, so it needn't be nearer the real one than the gap without."], "caution": "Some of these results are doubtful; see the notes after them.", "values": {"refractive_index_at_long_wavelengths": 2.94, "electronic_permittivity": 8.63, "refractive_index_at_589_nm": 2.17, "abbe_number": null, "onset_of_direct_absorption_at_1_per_μm_eV": 1.29, "onset_above_band_gap_eV": 0.03, "onset_of_direct_absorption_at_10_per_μm_eV": 1.38, "direct_absorption_at_589_nm_per_μm": 34, "efficiency_of_an_ideal_solar_cell_0.5_μm_thick_by_direct_absorption_percent": 32.0}, "structure": {"cell": {"a": 10.315}, "sites": [["K", "8c", 0.25, 0.25, 0.25], ["Ca", "2a", 0, 0, 0], ["U", "6b", 0, 0.5, 0.5], ["S", "12d", 0.25, 0, 0.5], ["S", "12e", 0.2639, 0, 0]], "relaxed_in": "r²SCAN+rVV10", "starting_structure": "a calculated one from the Alexandria database"}, "ground_state": {"method": "r²SCAN+rVV10", "program": "dft", "energy_above_hull_meV_per_atom": 94, "magnetic_order": "none"}, "notes_on_the_results": {"notes": ["Every transition is moved up by 0.65 eV, which makes the least direct gap 1.29 eV, as in HSE06. The band gap in HSE06 is 1.26 eV, and without phonons nothing is absorbed between the two. The calculated cell is nearly 4 copies of a smaller one, whose bands it folds together, so the least direct gap here may be an indirect gap of that smaller cell.", "The transition across r²SCAN+rVV10's least direct gap, at Γ in this cell's folded zone, is weak: its Kane energy 2|p|²/m is 0.41 eV, as a mean over polarisations. Several states lie at each end, and the Kane energy is summed over those at one end. The first transition at that point whose mean Kane energy is 1 eV or more lies 0.47 eV higher. But absorption is strong just above that gap, so the transition across the least direct gap doesn't describe the edge.", "Up to 8 eV, the mean ε₂, smoothed by 0.1 eV, has 5 peaks, of which the lowest in energy and the most prominent are 11 at 1.5 eV, 7.8 at 4.7 eV, 5.9 at 5.9 eV and 4.0 at 7.0 eV.", "Light of 589 nm lies above the direct gap, so the index there is the real part of a complex one, which we haven't tested and which can change fast with the wavelength. The index doesn't rise from 656 nm to 486, where it is 2.83 and 1.98, so it has no Abbe number.", "Sunlight (AM1.5G) offers 36.9 mA/cm² above the band gap of 1.26 eV, of which a film 500 nm thick on a mirror, with no reflection at its front, absorbs 35.9. With only the radiative loss of a perfect absorber with that gap, a film's efficiency would be 32.0%. That is as uncertain as the absorption near the edge.", "The shift exceeds the gap that it corrects, so the strength of the absorption near the edge is uncertain. With an empty 5f shell, the real absorption can begin far under HSE06's gap. UO₃'s begins about 1 eV under it (Wei et al., Chem. Sci. 16, 6744, 2025), and uranyl salts absorb from 2.5 eV (Skrodzki et al., Sci. Rep. 8, 11629, 2018), though our HSE06 gives UO₂F₂ a gap of 5.0 eV. If p, d or f levels of uranium form a band edge, spin–orbit coupling mixes them, which can brighten a weak or forbidden transition, though not one that parity forbids. r²SCAN+rVV10 misplaces the f levels of uranium, so the transitions from or to them are unreliable.", "Spin–orbit coupling, which is left out, narrows the band gap by 0.44 eV, and may move the onsets by as much. A solar cell's efficiency could be far from this one.", "The remaining notes are on the crystal's structure and ground state.", "At its size, the gap in r²SCAN+rVV10 is typically 20 to 40% too narrow, by our tests, and can be under half the real one."]}, "run_times": {"this_property": ["HSE06 single point with band energies (20 atoms, 3×3×3 k-mesh, bands at 3 k-points): 2.4 min on 16 vCPUs (Intel Xeon).", "r²SCAN+rVV10 single point with independent-particle optics (20 atoms, 4×4×4 k-mesh, 219 bands, k·p interpolation between the k-points): 2.6 min on 4 vCPUs (Intel Xeon).", "r²SCAN+rVV10 single point with independent-particle optics (20 atoms, 4×4×4 k-mesh, 1 k-point for the optics, 72 empty bands): 95 s on 4 vCPUs (Intel Xeon).", "Together these used 55 vCPU-minutes."]}}